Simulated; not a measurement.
{"formula": "CrAsP", "space_group": "C2/m", "property": "band gap", "method": {"name": "HSE06, without phonons or spin–orbit coupling", "program": "dft", "known_error": "In our tests HSE06 closed several narrow gaps, of up to 0.3 eV, and an optical one of 0.75 eV. A zero can also be false where the real crystal has a lower symmetry."}, "notes": ["The run keeps the crystal's symmetry, so it could miss a gap that needs orbitals or charges to order.", "The remaining notes are on the crystal's structure and ground state.", "r²SCAN puts the magnetic metals Cr, Fe and Co too low in energy beside many of their compounds, so one that has been made can seem unstable, most of all where that element is among its competing phases.", "r²SCAN can give a metal moments that are too large, or that the real one lacks, and can choose the wrong order."], "values": {"band_gap_eV": 0.0}, "structure": {"cell": {"a": 8.584, "b": 3.302, "c": 7.206, "beta": 121.24}, "sites": [["Cr", "4i", 0.1653, 0, 0.2141], ["As", "4i", 0.4056, 0, 0.1041], ["P", "4i", 0.1424, 0, 0.5316]], "relaxed_in": "r²SCAN", "starting_structure": "a calculated one from the Open Quantum Materials Database"}, "ground_state": {"method": "r²SCAN", "program": "dft", "energy_above_hull_meV_per_atom": 180, "band_gap_eV": 0.0, "magnetic_order": "antiferromagnetic"}, "run_times": {"this_property": ["HSE06 single point with band energies (12 atoms, 96 k-points, bands at 5 k-points, spin-polarised): 42 s on 16 vCPUs (AMD EPYC).", "HSE06 single point (12 atoms, 96 k-points, spin-polarised): 31 s on 16 vCPUs (AMD EPYC).", "Together these used 19 vCPU-minutes."]}}